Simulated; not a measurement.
{"formula": "Ba3MgRu2O9", "space_group": "P6_3/mmc", "property": "band gap and magnetic moments under pressure", "method": {"name": "r²SCAN, from cells of slightly less and more volume with the shape and atoms relaxed, at 0 K", "program": "dft", "known_error": "In our tests of r²SCAN on nine mostly stiff crystals without moments, the gap's dE/d ln V was on average 1.0 eV from the measured one and its dE/dP 7 meV per GPa, though a soft crystal's error per GPa can be many times that, and those tests say nothing of a magnet's slopes."}, "notes": ["The remaining notes are on the crystal's structure and ground state.", "r²SCAN can choose the wrong magnetic order, or give one to a crystal that really has none."], "caution": "Some of these results are doubtful; see the notes after them.", "values": {"gap_slope_with_pressure_meV_per_GPa": -8.3, "gap_slope_with_log_volume_eV": 0.98, "least_direct_gap_slope_with_log_volume_eV": 0.98, "log_moment_slope_with_log_volume": 0.25, "hydrostatic_bulk_modulus_GPa": 118}, "structure": {"cell": {"a": 5.773, "c": 14.167}, "sites": [["Ba", "2b", 0, 0, 0.25], ["Ba", "4f", "1/3", "2/3", 0.0905], ["Mg", "2a", 0, 0, 0], ["Ru", "4f", "1/3", "2/3", 0.6536], ["O", "6h", 0.5165, 0.033, 0.25], ["O", "12k", 0.1717, 0.3434, 0.5833]], "relaxed_in": "r²SCAN", "starting_structure": "a calculated one from the Materials Project"}, "ground_state": {"method": "r²SCAN", "program": "dft", "energy_above_hull_meV_per_atom": 0, "band_gap_eV": 1.37, "magnetic_order": "antiferromagnetic"}, "notes_on_the_results": {"notes": ["With 2% less and more volume (steps of 0.02 in ln V), and the shape and atoms relaxed, in the same magnetic order, the pressure changes by +2.46 and −2.24 GPa, which is a bulk modulus of 118 GPa. Each 1% of volume changes a by 0.34% and c by 0.33%.", "The r²SCAN gap changes by −20 meV when squeezed and by +19 meV when stretched, so dE/d ln V is 0.98 eV and dE/dP is −8.3 meV per GPa.", "The gap stays direct, so the least direct gap has nearly the same slope.", "The integral of the spin density's size, which is 0.37 μB per atom, changes by −0.53% when squeezed and by +0.46% when stretched, so d ln m/d ln V is 0.25.", "A slope of under 1 eV in the volume is within the method's error, so even its sign is unsure.", "The remaining notes are on the crystal's structure and ground state.", "Against the structure on which the magnetic orders were first compared, the lowest one's relaxation strains the crystal by up to 1.8% and shifts atoms by up to 0.11 Å.", "Without a U, the gap in r²SCAN of a compound with moments on an open d shell can be several times too narrow.", "The ground state leaves out spin–orbit coupling, which is strong on Ru, and can change or remove the moments, and with them the order and any gap."]}, "run_times": {"this_property": ["r²SCAN relaxation in a fixed cell, 5 runs (30 atoms, 147 k-points, spin-polarised): from 37 s (1 step) to 75 s (5 steps) on 16 vCPUs (AMD EPYC), summing to 4.5 min.", "r²SCAN single point with band energies, 3 runs (30 atoms, 147 k-points, bands at 21 k-points, spin-polarised): 22 to 38 s each on 16 vCPUs (AMD EPYC), summing to 93 s.", "Together these used 96 vCPU-minutes."]}}